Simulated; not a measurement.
{"formula": "CuAlO(AsO4)", "space_group": "P2_1/c", "property": "surface energy and band edges", "of": {"face": "(1 0 -2)", "termination": "O, with O at 0.26 Å beneath it as cut"}, "method": {"name": "r²SCAN on a slab, with HSE06 for the band edges that are marked so", "program": "dft", "known_error": "Magnets with a gap are untested, and on ten faces of other crystals ionisation energies were on average 0.8 eV too low in r²SCAN and 0.4 eV off in HSE06, and up to 1.7 and 1.1 too low."}, "notes": ["The cut parts groups that share a corner in the crystal, and leaves the bridging O on only one of them. Such a face may bond again in a way that wasn't found, and lie much lower.", "The slab was started in the crystal's magnetic order, and no other was tried at the face.", "The band edges are the crystal's own, and leave out the face's states in the gap.", "The moments are sizes, for each element's outermost atoms, however deep those lie. Each is within a sphere whose radius is about 0.4 of its atom's shortest bond, so a change in that bond at the face changes the value by that alone.", "The cut isn't flat, but goes round some atoms.", "The cut breaks 5.3 Cu–O (1.96 to 2.41 Å) and 2.7 Al–O (1.75 Å) bonds per nm², for the two new faces together.", "The slab's atoms weren't shaken in DFT, so any distortion that orders the orbitals at the face may have been missed. In our tests with a U on six faces whose ions have a choice of orbitals, shaking lowered two surface energies, by 12 and 23%.", "The slab is bare and stoichiometric. A learned potential (PET-OMat) chose its cut and starting positions, from which r²SCAN relaxed it, with its middle held. A reconstruction may have been missed.", "The remaining notes are on the crystal's structure and ground state.", "r²SCAN can choose the wrong magnetic order, or give one to a crystal that really has none."], "caution": "The crystal's structure or ground state is in some doubt; see the notes after the results.", "structure": {"cell": {"a": 7.331, "b": 10.206, "c": 5.642, "beta": 100.26}, "sites": [["Cu", "4e", 0.0395, 0.1403, 0.0898], ["Al", "4e", 0.3535, 0.178, 0.5632], ["As", "4e", 0.2267, 0.6099, 0.9222], ["O", "4e", 0.0678, 0.6941, 0.0416], ["O", "4e", 0.1279, 0.5406, 0.6533], ["O", "4e", 0.2632, 0.2224, 0.2661], ["O", "4e", 0.3045, 0.0125, 0.6131], ["O", "4e", 0.405, 0.7032, 0.8757]], "relaxed_in": "r²SCAN", "starting_structure": "a measured one from the Crystallography Open Database", "slab": {"atoms": 192, "thickness_A": 16.6, "surface_cell": {"a": 10.21, "b": 14.74, "gamma": 90.0}}}, "values": {"surface_energy_J_per_m2": 0.79, "ionisation_energy_eV": 7.27, "electron_affinity_eV": 5.41, "ionisation_energy_hse06_eV": 8.61, "electron_affinity_hse06_eV": 4.18, "gap_at_face_eV": 0.72, "filled_surface_states_above_valence_top_eV": 0.64, "empty_surface_states_below_conduction_bottom_eV": 0.5, "tensile_surface_stress_averaged_over_directions_N_per_m": 0.5, "outer_atoms_move_out_from_slab_middle_A": {"O": 0.24}, "moment_within_spheres_of_topmost_atoms_μB": {"Cu": 0.64}, "their_moment_within_spheres_in_the_crystal_μB": {"Cu": 0.7}}, "ground_state": {"method": "r²SCAN", "program": "dft", "energy_above_hull_meV_per_atom": 0, "magnetic_order": "antiferromagnetic"}, "notes_on_the_results": {"notes": ["The remaining notes are on the crystal's structure and ground state.", "Without a U, the gap in r²SCAN of a compound with moments on an open d shell can be several times too narrow."]}, "run_times": {"this_property": ["The learned potential PET-OMat, first guess at the structure, which DFT may not use (32 atoms): 14 s on 4 vCPUs (AMD EPYC).", "The learned potential PET-OMat, screening and relaxations of candidate slabs, 4 runs: from 2.0 min (at most 96 atoms, 1 face) to 11 min (at most 96 atoms, 12 faces) on 16 vCPUs, summing to 20 min.", "r²SCAN relaxation in a fixed cell, 8 runs (spin-polarised, cell with vacuum): from 55 s (64 atoms, 6 k-points, 6 steps) to 11 min (192 atoms, 6 k-points, 7 steps) on 16 vCPUs, summing to 26 min.", "r²SCAN single point, 16 runs (spin-polarised): from 21 s (32 atoms, 32 k-points) to 5.5 min (192 atoms, 6 k-points, cell with vacuum) on 16 vCPUs, summing to 24 min.", "r²SCAN single point with band energies, 5 runs (spin-polarised): from 16 s (32 atoms, 20 k-points, bands at 1 k-point) to 15 min (192 atoms, 6 k-points, bands at 12 k-points, cell with vacuum) on 16 vCPUs (AMD EPYC), summing to 28 min.", "HSE06 single point with band energies (32 atoms, 20 k-points, bands at 1 k-point, spin-polarised): 1.8 min on 16 vCPUs (AMD EPYC).", "HSE06 single point, 4 runs (spin-polarised, cell with vacuum): from 4.5 min (64 atoms, 6 k-points) to 20 min (128 atoms, 4 k-points) on 16 vCPUs (AMD EPYC), summing to 38 min.", "Together these used 37 vCPU-hours.", "These runs were for 4 cuts of its faces together."]}}